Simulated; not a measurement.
{"material": "amorphous Si₀.₆Al₀.₄O₁.₈ on Si", "family": "amorphous insulators on silicon, germanium and other cubic channels", "design": {"channel": "Si", "host": "Si", "guest": "Al", "share": 0.4, "nitrogen": 0}, "what": "one cell of amorphous Si₀.₆Al₀.₄O₁.₈", "formula": "Al16O72Si24", "method": "Quenched from the melt with the learned potential PET-MAD, which also gave the vibrations, and relaxed with its cell in r²SCAN (our DFT code). The gap with vibrations is from one snapshot, so its difference from the gap at rest is noisy. A gap is at Γ. It passes over one filled level for every 20 anions, and up to as many empty ones that are spread over fewer than ten atoms. The optical permittivity is from r²SCAN in VASP.", "check_against_measurements": {"summary": "This method failed its check, against internal photoemission from one group on 12 channels and photoemission from seven groups on silicon. Between channels, a change in the insulator's conduction edge over the channel's valence edge was 0.68 eV off (root mean square), where 0.5 was allowed and predicting no change gives 0.70. A change of insulator was 0.69 eV off for electrons, against 0.64, and 0.87 for holes, against 0.92. Without silica, both were about twice as far off as predicting no change. Against internal photoemission, the conduction edges of insulators other than silica lay 0.5 eV too low on silicon, on average, and 0.5 eV too high on germanium. Barriers for holes were 0.7 eV too high on average, and Al₂O₃'s and HfO₂'s on silicon 0.9 to 2.3 eV too high. Nine of the alloy channels weren't compared, SiGe among them. The channel's gap, which the barrier for electrons subtracts, is unchecked, as are the density, the permittivity and the bonds.", "properties": {}}, "caveats": ["By our own rule, a cell is partly crystallised if its cations' strongest Bragg peak is over half a perfect crystal's. Glassy ones have 0.15 to 0.4 of it, and some lie between.", "The hybrid's gaps of these glasses can miss those of real films by about 2 eV either way. Silica's is 9.9 eV against a measured 8.9 (Afanas'ev and Stesmans, 2000)."], "quench_ps": 13.8, "partly_crystallised": false, "density_g_cm3": 2.305, "optical_permittivity_zz": 2.22, "gap_ev": {"r2scan": 4.303, "hse06": 5.413, "dielectric_dependent_pbe0": 8.225, "dielectric_dependent_pbe0_with_vibrations": 8.105}, "cations": {"Al": {"anions_around": 4.062, "median_bond_angstrom": 1.756}, "Si": {"anions_around": 4.0, "median_bond_angstrom": 1.62}}, "largest_force_left_ev_angstrom": 0.025, "structure_from_learned_potential": {"lattice_angstrom": [[11.758, 0.0, 0.0], [0.0, 11.758, 0.0], [0.0, 0.0, 11.758]], "sites_fractional": [["O", 0.7604, 0.2823, 0.3193], ["Al", 0.2927, 0.5798, 0.9938], ["Al", 0.6971, 0.7495, 0.0167], ["Al", 0.066, 0.4855, 0.0468], ["Si", 0.5558, 0.9227, 0.011], ["O", 0.2011, 0.1623, 0.132], ["O", 0.3192, 0.1589, 0.3468], ["O", 0.5846, 0.0439, 0.9655], ["Si", 0.8278, 0.8047, 0.6665], ["O", 0.2144, 0.5858, 0.3357], ["O", 0.2732, 0.8604, 0.6325], ["Si", 0.1526, 0.3599, 0.6772], ["Al", 0.519, 0.5849, 0.1406], ["O", 0.2047, 0.5291, 0.0977], ["O", 0.3988, 0.0618, 0.1428], ["O", 0.3162, 0.8759, 0.2389], ["O", 0.5315, 0.8441, 0.3027], ["O", 0.4328, 0.6329, 0.9952], ["O", 0.839, 0.4833, 0.3436], ["Al", 0.6639, 0.1619, 0.0077], ["Si", 0.4041, 0.856, 0.3457], ["Si", 0.5914, 0.6853, 0.6752], ["Al", 0.9807, 0.7514, 0.4527], ["Al", 0.6469, 0.8092, 0.2296], ["O", 0.8297, 0.9393, 0.6254], ["O", 0.197, 0.0086, 0.4739], ["Si", 0.932, 0.2313, 0.59], ["O", 0.2162, 0.9343, 0.051], ["O", 0.4039, 0.2984, 0.1427], ["Al", 0.7227, 0.1664, 0.2452], ["O", 0.0551, 0.9269, 0.6255], ["Si", 0.3956, 0.846, 0.6964], ["O", 0.7373, 0.21, 0.8824], ["O", 0.7021, 0.7664, 0.6974], ["O", 0.7944, 0.1194, 0.107], ["O", 0.7507, 0.6243, 0.9544], ["Si", 0.8704, 0.6428, 0.0166], ["O", 0.9533, 0.1101, 0.5217], ["Si", 0.9275, 0.0818, 0.1317], ["O", 0.2199, 0.5715, 0.8735], ["Si", 0.3356, 0.9447, 0.1224], ["O", 0.0706, 0.8988, 0.8817], ["Si", 0.8354, 0.9443, 0.3206], ["Si", 0.5293, 0.3206, 0.0972], ["O", 0.8587, 0.7915, 0.0076], ["O", 0.3614, 0.1322, 0.5681], ["O", 0.8486, 0.1886, 0.6922], ["O", 0.5325, 0.1948, 0.749], ["Si", 0.7886, 0.3737, 0.415], ["Si", 0.1111, 0.2594, 0.1525], ["O", 0.9083, 0.8098, 0.7828], ["O", 0.1292, 0.7081, 0.7262], ["O", 0.4035, 0.9633, 0.4311], ["O", 0.1882, 0.3141, 0.8022], ["O", 0.6148, 0.2157, 0.1491], ["Si", 0.8543, 0.1562, 0.8269], ["O", 0.251, 0.3651, 0.5849], ["O", 0.3973, 0.5223, 0.443], ["O", 0.6744, 0.3942, 0.7279], ["O", 0.3773, 0.7809, 0.8223], ["O", 0.0506, 0.2747, 0.6375], ["O", 0.6809, 0.4017, 0.4943], ["O", 0.8476, 0.0216, 0.8585], ["O", 0.9878, 0.1983, 0.1707], ["O", 0.6253, 0.6882, 0.1405], ["O", 0.8491, 0.6188, 0.152], ["O", 0.3603, 0.7424, 0.4076], ["Al", 0.1653, 0.4885, 0.2456], ["Si", 0.1765, 0.8915, 0.5403], ["Si", 0.3216, 0.0745, 0.4518], ["O", 0.3084, 0.5779, 0.6655], ["O", 0.1025, 0.4889, 0.6995], ["O", 0.9824, 0.5803, 0.9729], ["O", 0.8991, 0.7327, 0.5756], ["O", 0.9289, 0.9854, 0.2285], ["O", 0.5471, 0.6345, 0.7979], ["Al", 0.0561, 0.8257, 0.7497], ["Si", 0.478, 0.7124, 0.8846], ["Si", 0.9384, 0.9807, 0.5539], ["Si", 0.1251, 0.9961, 0.9712], ["O", 0.0188, 0.5006, 0.1964], ["O", 0.0927, 0.3354, 0.0291], ["O", 0.629, 0.5816, 0.5985], ["O", 0.9939, 0.011, 0.0299], ["O", 0.5816, 0.8038, 0.9265], ["O", 0.1646, 0.1067, 0.9084], ["O", 0.8844, 0.3231, 0.5018], ["O", 0.4904, 0.7692, 0.6306], ["O", 0.4304, 0.8786, 0.0433], ["O", 0.1591, 0.3423, 0.2486], ["Al", 0.4446, 0.108, 0.6827], ["Al", 0.359, 0.4668, 0.5744], ["Al", 0.1048, 0.2424, 0.896], ["Si", 0.3478, 0.613, 0.3573], ["O", 0.7761, 0.8251, 0.2958], ["O", 0.5658, 0.4497, 0.1186], ["O", 0.1214, 0.7895, 0.4724], ["O", 0.9607, 0.2183, 0.8828], ["O", 0.6614, 0.887, 0.0964], ["O", 0.9636, 0.6658, 0.3391], ["Al", 0.9136, 0.9024, 0.9142], ["Al", 0.3333, 0.1807, 0.2018], ["O", 0.5657, 0.2879, 0.9646], ["O", 0.4437, 0.9688, 0.726], ["Al", 0.6181, 0.2894, 0.8146], ["Si", 0.1928, 0.5875, 0.7362], ["Si", 0.6161, 0.4414, 0.6115], ["Si", 0.9122, 0.5669, 0.2635], ["O", 0.7445, 0.0457, 0.3308], ["O", 0.4858, 0.408, 0.6194], ["O", 0.9246, 0.9097, 0.4312], ["O", 0.4103, 0.6084, 0.2322]]}, "structure_after_r2scan": {"lattice_angstrom": [[11.891, -0.114, -0.027], [-0.114, 11.715, 0.307], [-0.027, 0.307, 11.684]], "sites_fractional": [["O", 0.7466, 0.291, 0.3168], ["Al", 0.2935, 0.5702, 0.9997], ["Al", 0.6962, 0.7444, 0.027], ["Al", 0.0605, 0.4876, 0.0541], ["Si", 0.5561, 0.916, 0.013], ["O", 0.196, 0.1689, 0.1277], ["O", 0.3302, 0.1564, 0.3308], ["O", 0.5857, 0.04, 0.9662], ["Si", 0.8318, 0.8044, 0.6645], ["O", 0.2158, 0.5705, 0.3442], ["O", 0.2796, 0.8642, 0.6308], ["Si", 0.1482, 0.3698, 0.6811], ["Al", 0.5182, 0.5751, 0.1448], ["O", 0.201, 0.522, 0.1037], ["O", 0.3909, 0.0621, 0.1234], ["O", 0.3085, 0.8741, 0.2341], ["O", 0.5223, 0.8483, 0.2918], ["O", 0.4341, 0.6238, 0.9969], ["O", 0.8343, 0.4907, 0.3462], ["Al", 0.6636, 0.1592, 0.0059], ["Si", 0.3978, 0.8509, 0.3396], ["Si", 0.5932, 0.6888, 0.6733], ["Al", 0.9874, 0.7579, 0.4542], ["Al", 0.6412, 0.8018, 0.2386], ["O", 0.8357, 0.941, 0.6214], ["O", 0.2034, 0.0228, 0.4779], ["Si", 0.9328, 0.2355, 0.5879], ["O", 0.2142, 0.9307, 0.0419], ["O", 0.4045, 0.2982, 0.1234], ["Al", 0.726, 0.1725, 0.2429], ["O", 0.0598, 0.9291, 0.6244], ["Si", 0.401, 0.8472, 0.6938], ["O", 0.7372, 0.2093, 0.8795], ["O", 0.706, 0.7666, 0.6941], ["O", 0.7935, 0.122, 0.1041], ["O", 0.7477, 0.6222, 0.9651], ["Si", 0.8696, 0.6458, 0.0187], ["O", 0.9618, 0.1171, 0.5236], ["Si", 0.9217, 0.072, 0.1284], ["O", 0.2216, 0.5679, 0.8781], ["Si", 0.3326, 0.9411, 0.1128], ["O", 0.0661, 0.9027, 0.8788], ["Si", 0.8293, 0.9409, 0.325], ["Si", 0.5326, 0.3185, 0.0876], ["O", 0.856, 0.7924, 0.005], ["O", 0.3884, 0.1328, 0.5495], ["O", 0.85, 0.1897, 0.6908], ["O", 0.5471, 0.193, 0.7393], ["Si", 0.7791, 0.3772, 0.4136], ["Si", 0.1019, 0.2542, 0.1606], ["O", 0.91, 0.8077, 0.7825], ["O", 0.1373, 0.7149, 0.7323], ["O", 0.3954, 0.9535, 0.4261], ["O", 0.1744, 0.3285, 0.812], ["O", 0.6142, 0.2119, 0.145], ["Si", 0.8518, 0.1567, 0.8271], ["O", 0.2537, 0.3672, 0.5986], ["O", 0.4024, 0.5153, 0.4507], ["O", 0.6848, 0.4009, 0.7247], ["O", 0.3828, 0.777, 0.8211], ["O", 0.0461, 0.2895, 0.6347], ["O", 0.6741, 0.4075, 0.4924], ["O", 0.843, 0.0203, 0.8569], ["O", 0.9858, 0.1795, 0.182], ["O", 0.6237, 0.6796, 0.1536], ["O", 0.8535, 0.6298, 0.1571], ["O", 0.3613, 0.731, 0.4014], ["Al", 0.1602, 0.4799, 0.2536], ["Si", 0.1811, 0.8999, 0.5416], ["Si", 0.3313, 0.0745, 0.4426], ["O", 0.3131, 0.5822, 0.671], ["O", 0.1051, 0.5013, 0.6923], ["O", 0.9792, 0.584, 0.9765], ["O", 0.9044, 0.7357, 0.5768], ["O", 0.9116, 0.9626, 0.2163], ["O", 0.551, 0.6343, 0.7989], ["Al", 0.0567, 0.8252, 0.7522], ["Si", 0.4816, 0.707, 0.885], ["Si", 0.945, 0.9849, 0.5509], ["Si", 0.1204, 0.9971, 0.9676], ["O", 0.0169, 0.5054, 0.205], ["O", 0.0761, 0.3366, 0.0381], ["O", 0.6266, 0.5895, 0.5936], ["O", 0.9926, 0.0097, 0.0282], ["O", 0.5815, 0.7987, 0.9319], ["O", 0.1584, 0.113, 0.906], ["O", 0.8757, 0.322, 0.4967], ["O", 0.4941, 0.7743, 0.6278], ["O", 0.4297, 0.8733, 0.0441], ["O", 0.1433, 0.3335, 0.2593], ["Al", 0.4623, 0.1076, 0.6711], ["Al", 0.3628, 0.4687, 0.5882], ["Al", 0.0959, 0.247, 0.9055], ["Si", 0.3483, 0.601, 0.3589], ["O", 0.7601, 0.8234, 0.3202], ["O", 0.5705, 0.4455, 0.1157], ["O", 0.1263, 0.8012, 0.4712], ["O", 0.9551, 0.217, 0.888], ["O", 0.6615, 0.8795, 0.1002], ["O", 0.9688, 0.6706, 0.345], ["Al", 0.912, 0.902, 0.9094], ["Al", 0.3329, 0.1784, 0.184], ["O", 0.5694, 0.2892, 0.9563], ["O", 0.4513, 0.969, 0.7231], ["Al", 0.6232, 0.2912, 0.8084], ["Si", 0.1975, 0.5926, 0.7391], ["Si", 0.6175, 0.4482, 0.6114], ["Si", 0.9152, 0.5746, 0.2699], ["O", 0.754, 0.0521, 0.3332], ["O", 0.4895, 0.4129, 0.6362], ["O", 0.93, 0.9169, 0.429], ["O", 0.4067, 0.5927, 0.2318]]}, "run_times": ["r²SCAN and HSE06 on the channel's crystal in our DFT code (8 atoms): 26 s on 16 vCPUs (Intel Xeon).", "melt, quench and vibrations of the glass with PET-MAD, 6 runs (112 atoms): 2,626 to 3,510 s each on 4 vCPUs (AMD EPYC).", "r²SCAN relaxation of the glass in our DFT code, 6 runs (112 atoms): 91 to 248 s each on 16 vCPUs (AMD EPYC, Intel Xeon).", "levels of the glass in our DFT code, once with HSE06 and twice with dielectric-dependent PBE0, 6 runs (112 atoms): 170 to 353 s each on 16 vCPUs (AMD EPYC, Intel Xeon).", "melt and quench of the insulator on the channel with PET-MAD, 10 runs (230 atoms): 615 to 1,638 s each on 16 vCPUs (AMD EPYC, Intel Xeon).", "r²SCAN relaxation of the stack in our DFT code, 10 runs (230 atoms): 95 to 227 s each on 16 vCPUs (AMD EPYC, Intel Xeon)."]}